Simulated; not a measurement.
{"formula": "Nd2WO6", "space_group": "C2/c", "property": "orbital make-up of the electronic states", "method": {"name": "r²SCAN, with Löwdin's projections of the states", "program": "our DFT code", "known_error": "In our tests on 61 crystals, our DFT code and VASP agreed within 0.05 eV on a centre and 1 point on a share nine times in ten, but another choice of orbitals often changes a share by 10 to 60% of itself, and typically moves a centre by 0.1 eV, or by 0.3 for an early metal's d and 0.7 for a metal's p."}, "notes": ["Our DFT code projects the states on free atoms' orbitals, made orthogonal by Löwdin's method, and our own script averages over energy, so counts and shares are approximate.", "A shell's centre is the mean energy of the middle 80% of its filled states, over all its element's atoms, and its marks are the means around their 10% and 90% points. Its count includes its share of the bonds, so a formally empty shell has one too.", "What a shell has below the lowest energy that is counted, as in the 2s bands of N, O and F, is left out, so its count can be short.", "Energies are from the valence-band top, and states are counted down to −12 eV. A shell may have gaps between its marks, so its centre is a mean and needn't be a level. Weight in a distant band can pull a mark far out, and the centre too.", "The shares of the highest filled and the lowest empty state are means over any states that are degenerate with them. Those within 0.3 eV can differ, since a flatter band nearby can outweigh that state.", "The rest of the states lies in shells that aren't named, such as most elements' outer s, or in no orbital, as between the atoms. Most metals' empty p shells aren't projected on, so their neighbours' counts and shares take in part of that weight.", "The d shell of Nd is wide enough to take in part of the neighbours' states, so its weight in the filled states can be too high.", "These states are calculated without spin–orbit coupling, which would split W 5d.", "The remaining notes are on the crystal's structure and ground state.", "Nd is calculated as trivalent, with its 4f electrons held in the core, so their moment and levels are left out. Its PAW file is pslibrary's, regenerated with an added f projector that was set by agreement with VASP.", "The gap in r²SCAN is usually too narrow, but the 4f levels that are left out, above all Pr's and Tb's, can really lie inside a wide gap, and make the real one narrower still.", "The ground state's values with spin–orbit coupling are our DFT code's without it, plus the changes that VASP finds in r²SCAN, since our DFT code can't add it with our PAW files that hold 4f electrons in the core."], "structure": {"cell": {"a": 16.706, "b": 11.428, "c": 5.547, "beta": 107.68}, "sites": [["Nd", "4e", 0, 0.1093, 0.25], ["Nd", "4e", 0, 0.6311, 0.25], ["Nd", "8f", 0.1742, 0.1156, 0.8849], ["W", "8f", 0.1522, 0.3534, 0.4376], ["O", "8f", 0.0778, 0.2404, 0.58], ["O", "8f", 0.0807, 0.4638, 0.4795], ["O", "8f", 0.0927, 0.0152, 0.0781], ["O", "8f", 0.1054, 0.2801, 0.1337], ["O", "8f", 0.2297, 0.2971, 0.727], ["O", "8f", 0.23, 0.4456, 0.3615]], "relaxed_in": "r²SCAN", "starting_structure": "a calculated one from the Materials Project"}, "values": {"filled_shells": {"Nd 5d": {"electrons_per_atom": 1.2, "centre_eV": -2.8, "lower_mark_eV": -5.0, "upper_mark_eV": -1.1}, "W 5d": {"electrons_per_atom": 3.1, "centre_eV": -4.8, "lower_mark_eV": -5.4, "upper_mark_eV": -3.6}, "O 2p": {"electrons_per_atom": 4.8, "centre_eV": -2.58, "lower_mark_eV": -5.0, "upper_mark_eV": -0.9}}, "shares_within_0.3_eV_of_the_valence_band_top_percent": {"O 2p": 93, "Nd 5d": 5, "the rest": 3}, "shares_within_0.3_eV_of_the_conduction_band_bottom_percent": {"W 5d": 59, "O 2p": 25, "Nd 5d": 11, "the rest": 4}, "shares_of_the_highest_filled_state_percent": {"O 2p": 94, "Nd 5d": 4, "the rest": 2}, "shares_of_the_lowest_empty_state_percent": {"W 5d": 59, "O 2p": 23, "Nd 5d": 15, "the rest": 3}}, "ground_state": {"method": "r²SCAN", "program": "our DFT code", "energy_above_hull_meV_per_atom": 0, "magnetic_order_without_4f_moments": "none"}, "run_times": {"this_property": ["Our DFT code, r²SCAN single point with density of states (36 atoms, 45 k-points, 396-point k-mesh for the density of states): 2.8 min on 16 vCPUs (Intel Xeon)."]}}